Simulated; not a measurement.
{"formula": "CsK2LiBr4", "space_group": "Cmcm", "property": "orbital make-up of the electronic states", "method": {"name": "r²SCAN+rVV10, with Löwdin's projections of the states", "program": "our DFT code", "known_error": "In our tests on 61 crystals, our DFT code and VASP agreed within 0.05 eV on a centre and 1 point on a share nine times in ten, but another choice of orbitals often changes a share by 10 to 60% of itself, and typically moves a centre by 0.1 eV, or by 0.3 for an early metal's d and 0.7 for a metal's p."}, "notes": ["Our DFT code projects the states on free atoms' orbitals, made orthogonal by Löwdin's method, and our own script averages over energy, so counts and shares are approximate.", "A shell's centre is the mean energy of the middle 80% of its filled states, over all its element's atoms, and its marks are the means around their 10% and 90% points. Its count includes its share of the bonds, so a formally empty shell has one too.", "Energies are from the valence-band top, and states are counted down to −17 eV. A shell may have gaps between its marks, so its centre is a mean and needn't be a level. Weight in a distant band can pull a mark far out, and the centre too.", "The shares of the highest filled and the lowest empty state are means over any states that are degenerate with them. Those within 0.3 eV can differ, since a flatter band nearby can outweigh that state.", "The empty d shell of Cs isn't projected on, so the other atoms' shares take in part of that weight.", "These states are calculated without spin–orbit coupling, which would split Br 4p and Cs 5p.", "The remaining notes are on the crystal's structure and ground state.", "The gap of a halide in r²SCAN+rVV10 is typically 25 to 35% too narrow, by our tests."], "caution": "Some of these results are doubtful; see the notes after them.", "structure": {"cell": {"a": 4.541, "b": 15.646, "c": 15.768}, "sites": [["Cs", "4c", 0, 0.1025, 0.25], ["K", "8f", 0, 0.3664, 0.0495], ["Li", "4c", 0, 0.8327, 0.25], ["Br", "4a", 0, 0, 0], ["Br", "4c", 0, 0.4178, 0.25], ["Br", "8f", 0, 0.2638, 0.6252]], "relaxed_in": "r²SCAN+rVV10", "starting_structure": "a calculated one from the Alexandria database"}, "values": {"filled_shells": {"Cs 5p": {"electrons_per_atom": 6.0, "centre_eV": -6.55, "lower_mark_eV": -6.7, "upper_mark_eV": -6.5}, "K 3p": {"electrons_per_atom": 6.0, "centre_eV": -11.41, "lower_mark_eV": -11.6, "upper_mark_eV": -11.3}, "Br 4p": {"electrons_per_atom": 5.8, "centre_eV": -0.71, "lower_mark_eV": -1.5, "upper_mark_eV": -0.2}}, "shares_within_0.3_eV_of_the_valence_band_top_percent": {"Br 4p": 98, "the rest": 2}, "shares_within_0.3_eV_of_the_conduction_band_bottom_percent": {"Br 4p": 2, "the rest": 98}, "shares_of_the_highest_filled_state_percent": {"Br 4p": 99, "the rest": 1}, "shares_of_the_lowest_empty_state_percent": {"the rest": 100}}, "ground_state": {"method": "r²SCAN+rVV10", "program": "our DFT code", "energy_above_hull_meV_per_atom": 15, "magnetic_order": "none"}, "notes_on_the_results": {"notes": ["The highest energy at which Cs 5p holds most of the states is −6.39 eV, and the next band begins 4.55 eV above that. The highest energy at which K 3p holds most of the states is −11.19 eV, and the next band begins 4.40 eV above that.", "The rest of the states lies in shells that aren't named, such as most elements' outer s, or in no orbital, as between the atoms. At the conduction-band bottom it is so large that the named shells are a poor description. Most metals' empty p shells aren't projected on, so their neighbours' counts and shares take in part of that weight."]}, "run_times": {"this_property": ["Our DFT code, r²SCAN+rVV10 single point with density of states (16 atoms, 108 k-points, 676-point k-mesh for the density of states): 2.3 min on 16 vCPUs (Intel Xeon)."]}}